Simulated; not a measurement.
{"formula": "La2Ga2Se", "space_group": "R-3m", "property": "Bader charges", "method": {"name": "r²SCAN+rVV10, with Bader's analysis of the density", "program": "our DFT code", "known_error": "In our tests on over 100 crystals, our DFT code's and VASP's mean charges of an element differed by 0.01 e in the median, and by about 0.3 e at most, in perchlorates, where our DFT code's match a calculation with all the electrons."}, "notes": ["A Bader charge is not an oxidation state: in a salt it's usually smaller, and in an alloy it also counts how the atoms share the space.", "Our own script averages the atoms' charges, and gives any maximum of the density on a bond between two like atoms of a non-metal or metalloid to those atoms.", "Electrons between the atoms, as in an electride, count as an atom's unless the density has a maximum there."], "structure": {"cell": {"a": 4.277, "c": 24.224}, "sites": [["La", "6c", 0, 0, 0.4096], ["Ga", "6c", 0, 0, 0.1767], ["Se", "3a", 0, 0, 0]], "relaxed_in": "r²SCAN+rVV10", "starting_structure": "a calculated one from the Alexandria database"}, "values": {"mean_charges_e": {"La": 1.52, "Ga": -0.81, "Se": -1.41}, "mean_basin_volumes_Å3": {"La": 23.6, "Ga": 23.8, "Se": 33.0}}, "ground_state": {"method": "r²SCAN+rVV10", "program": "our DFT code", "energy_above_hull_meV_per_atom": 0, "magnetic_order": "none"}, "run_times": {"this_property": ["Our DFT code, r²SCAN+rVV10 single point with Bader charges (5 atoms, 722 k-points): 19 s on 4 vCPUs (AMD EPYC)."]}}